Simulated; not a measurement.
{"formula": "Sr2AuIn7", "space_group": "P-4m2", "property": "electric field gradients and quadrupole couplings", "method": {"name": "r²SCAN", "program": "dft", "known_error": "These runs use's own PAW data, which differ from the ground state's."}, "notes": ["The gradients are for atoms at rest. Vzz is the tensor's principal value of largest size. A coupling is the size of eQVzz/h, for the isotope's tabulated quadrupole moment Q (Stone, IAEA, INDC(NDS)-0833, 2021). A site's number counts its element's sites in the structure's order.", "Spin–orbit coupling is left out, which can move the gradients at and beside Au and In. In our tests it moved some heavy elements' by next to nothing, and Bi's in Bi₂Se₃ by over half."], "caution": "Some of these results are doubtful; see the notes after them.", "structure": {"cell": {"a": 4.759, "c": 12.259}, "sites": [["Sr", "2g", 0, 0.5, 0.2358], ["Au", "1a", 0, 0, 0], ["In", "1b", 0.5, 0.5, 0], ["In", "1c", 0.5, 0.5, 0.5], ["In", "1d", 0, 0, 0.5], ["In", "2g", 0, 0.5, 0.6427], ["In", "2g", 0, 0.5, 0.871]], "relaxed_in": "r²SCAN", "starting_structure": "a calculated one from the Alexandria database"}, "values": {"sites": {"Sr": {"Vzz_1e21_V_per_m2": 1.46, "asymmetry": 0.88, "isotope": "87Sr", "quadrupole_coupling_size_MHz": 10.8, "highest_NQR_line_MHz": 1.67}, "Au": {"Vzz_1e21_V_per_m2": -12.5, "asymmetry": 0.0, "Vzz_axis": "along c", "isotope": "197Au", "quadrupole_coupling_size_MHz": 165, "highest_NQR_line_MHz": 82.7}, "In1": {"Vzz_1e21_V_per_m2": -11.0, "asymmetry": 0.0, "isotope": "115In", "quadrupole_coupling_size_MHz": 205, "highest_NQR_line_MHz": 34.2}, "In2": {"Vzz_1e21_V_per_m2": -8.14, "asymmetry": 0.0, "isotope": "115In", "quadrupole_coupling_size_MHz": 152, "highest_NQR_line_MHz": 25.3}, "In3": {"Vzz_1e21_V_per_m2": -8.48, "asymmetry": 0.0, "isotope": "115In", "quadrupole_coupling_size_MHz": 158, "highest_NQR_line_MHz": 26.4}, "In4": {"Vzz_1e21_V_per_m2": -5.31, "asymmetry": 0.2, "isotope": "115In", "quadrupole_coupling_size_MHz": 99.1, "highest_NQR_line_MHz": 16.5}, "In5": {"Vzz_1e21_V_per_m2": 0.61, "asymmetry": 0.89, "isotope": "115In", "quadrupole_coupling_size_MHz": 11.4, "highest_NQR_line_MHz": 1.78}}}, "ground_state": {"method": "r²SCAN", "program": "dft", "energy_above_hull_meV_per_atom": 42, "magnetic_order": "none"}, "notes_on_the_results": {"notes": ["By Löwdin's projections in the DFT code, Au's d orbitals hold 9.68 electrons, and dxy + dx²−y² − (dxz + dyz)/2 − dz² is +0.01, with z along the axis of Vzz. These counts move charge from anions to cations, so they compare only between sites with like neighbours, and to about 0.03 electron. A positive imbalance makes Vzz more positive, but uneven p orbitals, which aren't counted, often outweigh it.", "The gradient at Au is less sure than the known error says. Those of linear gold(I) were 11 to 38% too small, and those of square-planar gold(III) up to 1.9 mm/s off, most of all where the measured one is near zero.", "At Sr, In1, In2, In3, In4 and In5, a coarser mesh of k-points may change the gradient by up to a quarter, or by 0.04 × 10²¹ V/m² where it is small.", "Where the asymmetry is near 1, Vzz's sign and axis say little.", "The remaining notes are on the crystal's structure and ground state.", "The crystal lies 42 meV per atom above another structure of this formula, one built by analogy with a form of Ca₂AuGa₇, in space group P4mm."]}, "run_times": {"this_property": ["r²SCAN single point with electric field gradients (10 atoms, 1,440 k-points): 74 s on 4 vCPUs (Intel Xeon).", "r²SCAN single point with electric field gradients on a coarser k-mesh as a check (10 atoms, 726 k-points): 40 s on 4 vCPUs (Intel Xeon).", "r²SCAN single point (10 atoms, 324 k-points): 67 s on 4 vCPUs (Intel Xeon).", "Together these used 12 vCPU-minutes."]}}